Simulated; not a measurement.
{"formula": "SnGeTe2", "space_group": "R3m", "property": "electronic permittivity and Born charges", "method": {"name": "HSE06 perturbation theory, with the ions held, on the structure from r²SCAN+rVV10", "program": "dft", "known_error": "In our tests of HSE06 on 19 crystals without moments, the electronic permittivity was typically 2% from the measured one, and at worst 35% too low."}, "notes": ["Those differ slightly, which adds to the error of any difference between the runs, and can by itself fail a check.", "The indices and the reflectance, at normal incidence, hold well below the gap and above the vibrations, and the polarisability is by Clausius and Mossotti's relation. A single permittivity is a mean over directions, and the single index and the reflectance follow from the mean electronic permittivity. The principal indices are listed lowest first, and the birefringence is their spread.", "Tensors have x along a and y in the plane of a and b, and a Born tensor is that of the atom at its site's listed position, with a row for each direction of the field. An element's sites are numbered in the structure's order.", "The structure's stability wasn't tested in HSE06.", "The remaining notes are on the crystal's structure and ground state.", "With spin–orbit coupling a gap in r²SCAN+rVV10 is usually too narrow, so it needn't be nearer the real one than the gap without."], "caution": "Some of these results are doubtful; see the notes after them.", "values": {"electronic_permittivity": 17.9, "refractive_index": 4.23, "principal_refractive_indices": [4.144, 4.279, 4.279], "birefringence": 0.135, "reflectance_below_the_gap": 0.382, "electronic_polarisability_Å3_per_formula_unit": 25.3, "electronic_permittivity_tensor": [[18.3, 0, 0], [0, 18.3, 0], [0, 0, 17.2]], "born_charges_e": [{"site": "Sn", "mean": 2.97, "tensor": [[2.66, 0, 0], [0, 2.66, 0], [0, 0, 3.59]]}, {"site": "Ge", "mean": 2.87, "tensor": [[3.7, 0, 0], [0, 3.7, 0], [0, 0, 1.21]]}, {"site": "Te1", "mean": -2.72, "tensor": [[-2.84, 0, 0], [0, -2.84, 0], [0, 0, -2.49]]}, {"site": "Te2", "mean": -3.12, "tensor": [[-3.52, 0, 0], [0, -3.52, 0], [0, 0, -2.3]]}]}, "structure": {"cell": {"a": 4.184, "c": 24.708}, "sites": [["Sn", "3a", 0, 0, 0], ["Ge", "3a", 0, 0, 0.1752], ["Te", "3a", 0, 0, 0.5974], ["Te", "3a", 0, 0, 0.7841]], "relaxed_in": "r²SCAN+rVV10", "starting_structure": "a calculated one from the Alexandria database"}, "ground_state": {"method": "r²SCAN+rVV10", "program": "dft", "energy_above_hull_meV_per_atom": 63, "magnetic_order": "none"}, "notes_on_the_results": {"notes": ["The field's k-mesh was a little too coarse. So HSE06's response is corrected by two thirds of the change that r²SCAN shows from that mesh to a converged one, since HSE06's electronic permittivity changed by about that share in our tests. Uncorrected, the mean electronic permittivity is 17.44.", "Where the gap without exact exchange is narrow or closed, as it is here, HSE06's electronic permittivity can be far off.", "Spin–orbit coupling closes the gap in r²SCAN+rVV10, so these values, which leave it out, may be far off.", "The remaining notes are on the crystal's structure and ground state.", "Another structure of this formula, one from Alexandria in space group R-3m, lies 27 meV per atom below the crystal.", "In r²SCAN+rVV10, a gap as narrow as this crystal's is often half the real one, or less."]}, "run_times": {"this_property": ["HSE06 single point (4 atoms, 64 k-points): 12 s on 16 vCPUs (AMD EPYC).", "HSE06 DFPT permittivity and Born charges with their ground state (4 atoms, 64 k-points): 6.2 min on 16 vCPUs (AMD EPYC).", "HSE06 DFPT permittivity and Born charges with their ground state (4 atoms, 392 k-points): 26 min on 32 vCPUs (AMD EPYC).", "r²SCAN DFPT permittivity and Born charges with their ground state (4 atoms, 64 k-points): 55 s on 4 vCPUs (AMD EPYC).", "r²SCAN DFPT permittivity and Born charges with their ground state (4 atoms, 392 k-points): 1.8 min on 16 vCPUs (AMD EPYC).", "r²SCAN DFPT permittivity and Born charges with their ground state (4 atoms, 242 k-points, 1,024-point k-mesh for the density and further k-points of its own for the field's response): 1.8 min on 4 vCPUs (AMD EPYC).", "Together these used 16 vCPU-hours."]}}